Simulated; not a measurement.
{"formula": "AuNbS3", "space_group": "P2_1/m", "property": "relaxed structure and formation energy", "method": {"name": "r²SCAN+rVV10", "program": "dft", "known_error": "On layered crystals in our tests, it missed measured formation enthalpies by 0.08 eV per atom and volumes by 1.9% on average. Its competing phases and elements may have used any of our builds. Put on one zero, their energies agreed within 0.13 meV per atom in nine of ten, but about one magnetic run in fifty ended in another state."}, "notes": ["The values with spin–orbit coupling rest on a further run, with no atom moved. All the others leave it out.", "The hull is built from a list of measured and predicted phases of these elements, in the same method. Most of those were relaxed by a learned potential and then loosely by DFT, which in a few left the potential's cell as it was.", "In our tests the cohesive energies of 22 transition metals missed by 0.4 eV per atom on average, and a compound carries its elements' errors in proportion.", "A label such as S1 counts that element's sites, in the structure's order.", "The formation energy is relative to fcc Au, bcc Nb and orthorhombic S₈.", "Our list of phases has no other structure of this formula, so none was compared."], "caution": "Some of these results are doubtful; see the notes after them.", "structure": {"cell": {"a": 7.474, "b": 3.288, "c": 9.065, "beta": 108.32}, "sites": [["Au", "2e", 0.0108, 0.25, 0.2969], ["Nb", "2e", 0.5323, 0.25, 0.8032], ["S", "2e", 0.3279, 0.25, 0.3338], ["S", "2e", 0.3235, 0.25, 0.9881], ["S", "2e", 0.7182, 0.25, 0.3275]], "relaxed_in": "r²SCAN+rVV10", "before_relaxation": {"source": "a calculated one from the Alexandria database", "space_group": "P2_1/m", "cell": {"a": 7.518, "b": 3.311, "c": 9.692, "beta": 103.99}, "sites": [["Au", "2e", 0.0081, 0.25, 0.2759], ["Nb", "2e", 0.5347, 0.25, 0.8129], ["S", "2e", 0.3249, 0.25, 0.3236], ["S", "2e", 0.3296, 0.25, 0.9975], ["S", "2e", 0.708, 0.25, 0.2969]]}}, "values": {"formation_energy_eV_per_atom": -0.707, "energy_above_hull_meV_per_atom": 83, "cohesive_energy_eV_per_atom": 4.67, "band_gap_eV": 0.16, "gap_is_direct": false, "least_direct_gap_eV": 0.35, "density_g_per_cm3": 6.06, "volume_Å3_per_atom": 21.15, "magnetic_order": "none", "formation_energy_with_spin_orbit_eV_per_atom": -0.699, "band_gap_with_spin_orbit_eV": 0.15, "least_direct_gap_with_spin_orbit_eV": 0.34, "dimensions_of_bonding": 2, "is_polar": false, "nearest_neighbours_Å": {"Au–S": 2.29, "Nb–S": 2.48}, "neighbours": {"Au": "2 S at 2.29 Å (165° apart) [2 more S at 3.40 Å]", "Nb": "7 S (4 at 2.48, 2 at 2.49 and 1 at 2.62 Å)", "S1": "1 Au at 2.29 Å and 2 Nb at 2.48 Å", "S2": "3 Nb (2 at 2.48 and 1 at 2.62 Å)", "S3": "1 Au at 2.29 Å and 2 Nb at 2.49 Å"}, "shortest_distances_of_other_pairs_Å": {"Au–Au": 3.29, "Nb–Nb": 3.29}, "lowest_mixture_of_other_formulas": [{"formula": "NbS3", "space_group": "P2_1/m", "share_of_atoms": 0.4, "formation_energy_eV_per_atom": -0.973, "structure_is_from": "the Materials Project"}, {"formula": "AuNbS2", "space_group": "P6_3/mmc", "share_of_atoms": 0.4, "formation_energy_eV_per_atom": -0.958, "structure_is_by_analogy": true}, {"formula": "AuS", "space_group": "C2/m", "share_of_atoms": 0.2, "formation_energy_eV_per_atom": -0.089, "structure_is_from": "our own calculations"}], "energy_above_that_mixture_meV_per_atom": 83}, "notes_on_the_results": {"notes": ["DFT reaches this structure both by itself and after a learned potential has taken the relaxation's first steps. No distortion of lower symmetry was looked for, except any that an order of spins or orbitals brings, so the crystal may be unstable against one.", "With a gap as narrow as this crystal's, r²SCAN+rVV10 can put the wrong valley lowest, as it does in Ge.", "Through its 7 S, Nb shares faces with 2 Nb, and edges with 2 Nb. That count leaves out Au.", "The strongest bonds, judged by their lengths, form layers, and the shortest contact between those is S–S at 3.59 Å.", "No moments survive from a start with parallel spins.", "The band gap is indirect, from the zone-boundary point k = (0.5, 0, 0) to a point near k = (0.06, 0, 0.3). The least direct gap lies at a point near k = (0.22, 0, 0.13). Here k is in the reciprocal axes of the conventional cell.", "Spin–orbit coupling changes the gap by at most a third, and on average narrows the direct gaps by under a third of the least one, so the bands are taken not to be inverted by it.", "In r²SCAN+rVV10, a gap as narrow as this crystal's is often half the real one, or less."]}, "run_times": {"relaxation_and_ground_state": ["The learned potential PET-MAD, first guess at the structure, which DFT may not use (10 atoms): 12 s on 4 vCPUs (Intel Xeon).", "r²SCAN+rVV10 single point, 5 runs (10 atoms): from 7 s (60 k-points, light settings) to 16 s (48 k-points, spin-polarised) on 4 vCPUs (AMD EPYC), summing to 54 s.", "r²SCAN+rVV10 single point, 2 runs (10 atoms, 240 k-points): 7 to 8 s each on 16 vCPUs (AMD EPYC).", "r²SCAN+rVV10 relaxation, 5 runs (10 atoms): from 7 s (48 k-points, 5 steps) to 16 s (96 k-points, 10 steps) on 16 vCPUs (AMD EPYC), summing to 57 s.", "r²SCAN+rVV10 single point with band energies, 2 runs (10 atoms, 120 k-points): 6 s (bands at 193 k-points) and 8 s (bands at 38 k-points) on 16 vCPUs (AMD EPYC).", "r²SCAN+rVV10 single point with band energies (10 atoms, 120 k-points, bands at 11 k-points): 14 s on 4 vCPUs (AMD EPYC).", "r²SCAN+rVV10+SOC single point with band energies, 2 runs (10 atoms, 60 k-points): 8 s (bands at 14 k-points) and 14 s (with a search for the band edges over many further k-points) on 16 vCPUs (AMD EPYC).", "Together these used 34 vCPU-minutes."]}}